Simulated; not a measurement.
{"formula": "Ge7Si25", "space_group": "P1", "property": "effective masses", "method": {"name": "r²SCAN without spin–orbit coupling or phonons, as the bare bands' conductivity masses, averaged over each edge's carriers at 300 K", "program": "The DFT code and BoltzTraP2 26.3.1", "known_error": "In our tests against HSE06 with spin–orbit coupling, r²SCAN's mean masses were 8% off for the electrons of 12 semiconductors and 13% off for the holes of nine, which were mostly too light."}, "notes": ["A carrier's mass is the harmonic mean over directions.", "The distance to the next band is the least at one k-point, among the states within 0.1 eV of the edge.", "Coordinates of k are in the reciprocal axes of the conventional cell."], "caution": "Some of these results are doubtful; see the notes after them.", "values": {"electron_mass_mₑ": 0.36, "electron_masses_by_direction_mₑ": {"at 6° from [110]": 0.29, "at 6° from [1−10]": 0.39, "along c": 0.43}, "electron_density_of_states_mass_mₑ": 1.4, "effective_density_of_conduction_states_at_300_K_per_cm3": 4.2e+19, "conduction_bottom_at": "zone-boundary point k = (0.5, 0.5, 0)", "distance_to_the_next_conduction_band_eV": 0.0, "hole_mass_mₑ": 0.31, "hole_masses_by_direction_mₑ": {"at 6° from [1−10]": 0.2, "at 6° from [110]": 0.34, "along c": 0.68}, "hole_density_of_states_mass_mₑ": 0.68, "effective_density_of_valence_states_at_300_K_per_cm3": 1.4e+19, "valence_top_at": "Γ", "distance_to_the_next_valence_band_eV": 0.0}, "structure": {"cell": {"a": 6.721, "b": 6.722, "c": 15.523, "alpha": 90, "beta": 90, "gamma": 70.53}, "sites": [["Ge", "1a", 0, 0, 0], ["Ge", "1a", 0.0003, 0.5004, 0.1248], ["Ge", "1a", 0.3725, 0.873, 0.7513], ["Ge", "1a", 0.3789, 0.8723, 0.2521], ["Ge", "1a", 0.8712, 0.3775, 0.2544], ["Ge", "1a", 0.8729, 0.3722, 0.751], ["Ge", "1a", 0.9951, 0.9949, 0.2534], ["Si", "1a", -0.0001, 0.4999, 0.3804], ["Si", "1a", -0.0005, 0.4994, 0.625], ["Si", "1a", -0.0003, 0.4998, 0.8767], ["Si", "1a", 0.3733, 0.3736, 0.3782], ["Si", "1a", 0.373, 0.3732, 0.6259], ["Si", "1a", 0.3732, 0.3735, 0.8771], ["Si", "1a", 0.3729, 0.8734, 0.5022], ["Si", "1a", 0.3786, 0.8727, 0.0012], ["Si", "1a", 0.3792, 0.3729, 0.1258], ["Si", "1a", 0.4953, 0.4953, 0.2525], ["Si", "1a", 0.4949, 0.4948, 0.7514], ["Si", "1a", 0.5003, 0.0002, 0.1249], ["Si", "1a", 0.4998, -0.0002, 0.3795], ["Si", "1a", 0.4995, -0.0004, 0.625], ["Si", "1a", 0.4999, -0.0003, 0.8775], ["Si", "1a", 0.5, 0.4998, 0.0009], ["Si", "1a", 0.4995, 0.4995, 0.5021], ["Si", "1a", 0.8705, 0.8768, 0.1257], ["Si", "1a", 0.8716, 0.3773, 0.9991], ["Si", "1a", 0.8722, 0.8719, 0.3808], ["Si", "1a", 0.8722, 0.8718, 0.8747], ["Si", "1a", 0.8733, 0.3726, 0.5026], ["Si", "1a", 0.8728, 0.8726, 0.6259], ["Si", "1a", 0.9948, 0.9947, 0.7506], ["Si", "1a", 0.9995, 0.9994, 0.503]], "relaxed_in": "r²SCAN", "starting_structure": "a calculated one from the Open Quantum Materials Database"}, "ground_state": {"method": "r²SCAN", "program": "dft", "energy_above_hull_meV_per_atom": 6, "magnetic_order": "none"}, "notes_on_the_results": {"notes": ["HSE06 puts the conduction bottom near k = (0.59, 0.41, 0.31), so the electrons' masses may differ from these.", "A check of the slopes at some points suggests that the interpolation makes the holes about 12% too heavy.", "The remaining notes are on the crystal's structure and ground state.", "At its size, the gap in r²SCAN is typically 20 to 40% too narrow, by our tests, and can be under half the real one."]}, "run_times": {"this_property": ["r²SCAN single point with band energies, 6 runs (32 atoms, 32 k-points): from 30 s (bands at 50 k-points) to 1.9 min (bands at 320 k-points) on 16 vCPUs (AMD EPYC), summing to 8.3 min.", "BoltzTraP2, band interpolation and Boltzmann transport (32 atoms, 10 bands, 640 irreducible k-points): 29 s on 4 vCPUs (AMD EPYC).", "Together these used 2.2 vCPU-hours."]}}